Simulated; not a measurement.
{"formula": "MgAl2TiO6", "space_group": "R3", "property": "refractive index and optical absorption", "method": {"name": "r²SCAN by independent particles, moved to HSE06's gap, without excitons, local fields, phonons or spin–orbit coupling", "program": "dft", "known_error": "In our tests on 54 crystals with direct gaps over 1.2 eV, it missed the refractive index measured below the gap by 3% on average, while Abbe numbers were about a quarter too high, and absorption near the edge was often only half the measured."}, "notes": ["The onsets share the error of HSE06's gap. In our tests on 35 oxides of early transition metals to which it gave over 4 eV, HSE06's gap was always wider than the measured one, mostly an edge of absorption, by 1.0 eV on average.", "Coordinates of k are in the reciprocal axes of the conventional cell.", "The remaining notes are on the crystal's structure and ground state.", "In a wide-gap oxide of Ti, V, Nb, Ta, Mo or W, the gap in r²SCAN is typically 0 to 15% below the measured edge of absorption, by our tests."], "structure": {"cell": {"a": 4.918, "c": 13.263}, "sites": [["Mg", "3a", 0, 0, 0], ["Al", "3a", 0, 0, 0.2132], ["Al", "3a", 0, 0, 0.7088], ["Ti", "3a", 0, 0, 0.5036], ["O", "9b", 0.03, 0.3474, 0.7814], ["O", "9b", 0.0552, 0.7004, 0.2782]], "relaxed_in": "r²SCAN", "starting_structure": "a calculated one from the Alexandria database"}, "values": {"refractive_index_at_long_wavelengths": 1.92, "electronic_permittivity": 3.68, "refractive_index_at_589_nm": 1.95, "refractive_index_at_589_nm_by_polarisation": {"across c": 1.97, "along c": 1.91}, "birefringence_at_long_wavelengths": 0.062, "birefringence_at_589_nm": 0.069, "abbe_number": 37, "onset_of_direct_absorption_at_1_per_μm_eV": 5.31, "onset_above_band_gap_eV": 0.07, "onset_of_direct_absorption_at_10_per_μm_eV": 5.41, "direct_absorption_at_589_nm_per_μm": 0, "efficiency_of_an_ideal_solar_cell_0.5_μm_thick_by_direct_absorption_percent": 0.0}, "ground_state": {"method": "r²SCAN", "program": "dft", "energy_above_hull_meV_per_atom": 46, "magnetic_order": "none"}, "notes_on_the_results": {"notes": ["Every transition is moved up by 1.33 eV, which makes the least direct gap 5.30 eV, as in HSE06. The band gap in HSE06 is 5.24 eV, and without phonons nothing is absorbed between the two.", "The transition across r²SCAN's least direct gap, at a point near k = (0, 0, 0.14), is weak: its Kane energy 2|p|²/m is 0.42 eV, as a mean over polarisations (0.64 across c and 0.00 along c). That is summed over the 2 transitions within about 0.03 eV of the lowest. The first transition at that point whose mean Kane energy is 1 eV or more lies 2.69 eV higher.", "The polarisations' onsets lie close together: their spread, from where one reaches 1 per μm to where all do, is 0.08 eV.", "Up to 12 eV, the mean ε₂, smoothed by 0.1 eV, has peaks of 3.2 at 6.2 eV and 5.7 at 8.4 eV."]}, "run_times": {"this_property": ["HSE06 single point with band energies (10 atoms, 4×4×4 k-mesh, bands at 2 k-points): 13 s on 16 vCPUs (AMD EPYC).", "r²SCAN single point with independent-particle optics, 2 runs (10 atoms, 6×6×6 k-mesh): 9 s (1 k-point for the optics, 21 empty bands) and 2.8 min (29 empty bands, k·p interpolation between the k-points) on 4 vCPUs (AMD EPYC).", "Together these used 15 vCPU-minutes."]}}